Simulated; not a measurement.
{"formula": "Fe3Pd4Cu", "space_group": "I4/mmm", "property": "relaxed structure and formation energy", "method": {"name": "r²SCAN", "program": "dft", "known_error": "On magnetic metals in our tests, it missed measured formation enthalpies by 0.08 eV per atom and volumes by 2% on average. Its competing phases and elements may have used any of our builds. Put on one zero, their energies agreed within 0.13 meV per atom in nine of ten, but about one magnetic run in fifty ended in another state."}, "notes": ["A learned potential took the relaxation's first steps, and DFT finished it. No distortion of lower symmetry was looked for, except any that an order of spins or orbitals brings, so the crystal may be unstable against one.", "The hull is built from a list of measured and predicted phases of these elements, in the same method. Most of those were relaxed by a learned potential and then loosely by DFT, which in a few left the potential's cell as it was.", "In our tests the cohesive energies of 22 transition metals missed by 0.4 eV per atom on average, and a compound carries its elements' errors in proportion.", "The states at the Fermi level are averaged over about 0.1 eV.", "A label such as Fe1 counts that element's sites, in the structure's order.", "The formation energy is relative to ferromagnetic bcc Fe, fcc Pd (ferromagnetic in r²SCAN, unlike the real metal; the moments lower that metal by about 10 meV per Pd atom) and fcc Cu.", "Our list of phases has no other structure of this formula, so none was compared.", "r²SCAN puts the magnetic metals Cr, Fe and Co too low in energy beside many of their compounds, so one that has been made can seem unstable, most of all where that element is among its competing phases. In our tests, the formation energies of CoSb, Co₂P, Zr₂Co, HfCo₂, FeGe, FeSi and Cr₃Si lay about 0.1 to 0.2 eV per atom above measured ones, but those of Pt's alloys with Cr or Fe (CrPt₃, FePt, FePt₃ and Fe₃Pt) lay about as far below.", "r²SCAN can give a metal moments that are too large, or that the real one lacks, and can choose the wrong order."], "structure": {"cell": {"a": 3.881, "c": 14.474}, "sites": [["Fe", "2a", 0, 0, 0], ["Fe", "4e", 0, 0, 0.2519], ["Pd", "8g", 0, 0.5, 0.123], ["Cu", "2b", 0, 0, 0.5]], "relaxed_in": "r²SCAN", "before_relaxation": {"source": "a calculated one from the Alexandria database", "space_group": "I4/mmm", "cell": {"a": 3.898, "c": 14.676}, "sites": [["Fe", "2a", 0, 0, 0], ["Fe", "4e", 0, 0, 0.2519], ["Pd", "8g", 0, 0.5, 0.1241], ["Cu", "2b", 0, 0, 0.5]]}}, "values": {"formation_energy_eV_per_atom": -0.127, "energy_above_hull_meV_per_atom": 18, "cohesive_energy_eV_per_atom": 4.41, "band_gap_eV": 0.0, "states_at_fermi_level_per_eV_per_atom": 0.59, "unenhanced_sommerfeld_coefficient_mJ_per_K2_per_mol_of_atoms": 1.4, "density_g_per_cm3": 10.0, "volume_Å3_per_atom": 13.63, "magnetic_order": "ferromagnetic", "kind_of_order_is_decided_in_this_method": true, "net_moment_μB_per_formula_unit": 11.1, "dimensions_of_bonding": 3, "is_polar": false, "nearest_neighbours_Å": {"Fe–Pd": 2.63, "Pd–Cu": 2.63}, "neighbours": {"Fe1": "8 Pd at 2.63 Å and 4 Cu at 2.74 Å [cuboctahedron]", "Fe2": "8 Pd (4 at 2.66 and 4 at 2.69 Å) and 4 Fe at 2.74 Å [cuboctahedron]", "Pd": "6 Fe (2 at 2.63, 2 at 2.66 and 2 at 2.69 Å), 2 Cu at 2.63 Å and 4 Pd at 2.74 Å [cuboctahedron]", "Cu": "8 Pd at 2.63 Å and 4 Fe at 2.74 Å [cuboctahedron]"}, "shortest_distances_of_other_pairs_Å": {"Cu–Cu": 3.88}, "lowest_mixture_of_other_formulas": [{"formula": "FePd2Cu", "space_group": "I4/mmm", "share_of_atoms": 0.5, "formation_energy_eV_per_atom": -0.166, "structure_is_by_analogy": true}, {"formula": "FePd2", "space_group": "I4/mmm", "share_of_atoms": 0.3, "formation_energy_eV_per_atom": -0.161, "structure_is_from": "Alexandria"}, {"formula": "Fe3Pd", "space_group": "P4/nmm", "share_of_atoms": 0.2, "formation_energy_eV_per_atom": -0.07, "structure_is_from": "our own calculations"}], "energy_above_that_mixture_meV_per_atom": 18}, "run_times": {"relaxation_and_ground_state": ["The learned potential PET-OMat, first guess at the structure, which DFT may not use (8 atoms): 11 s on 4 vCPUs (Intel Xeon).", "r²SCAN single point, 11 runs: from 6 s (8 atoms, 400 k-points, light settings) to 41 s (16 atoms, 196 k-points, spin-polarised, light settings) on 4 vCPUs (AMD EPYC), summing to 3.2 min.", "r²SCAN single point, 5 runs (16 atoms, spin-polarised): from 12 s (200 k-points, light settings) to 29 s (392 k-points) on 16 vCPUs, summing to 1.7 min.", "r²SCAN relaxation, 3 runs (spin-polarised): from 9 s (8 atoms, 400 k-points, 6 steps) to 26 s (16 atoms, 196 k-points, 5 steps) on 16 vCPUs (AMD EPYC), summing to 55 s.", "r²SCAN single point (16 atoms, 196 k-points, spin-polarised, light settings): 92 s on 4 vCPUs (AMD EPYC).", "r²SCAN single point with band energies (8 atoms, 800 k-points, bands at 184 k-points, spin-polarised): 26 s on 16 vCPUs (Intel Xeon).", "Together these used 68 vCPU-minutes."]}}